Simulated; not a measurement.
{"formula": "AgBi3O2(PO4)2", "space_group": "P1", "property": "point defect", "of": {"defect": "interstitial H"}, "method": {"name": "DD-RSH-CAM supercell at one k-point, with the atoms held where r²SCAN left them after a search in PBEsol, and corrected for its size", "program": "VASP 6.6.1, with our DFT code for the band gap and the permittivities, and pydefect 0.10.1 for the correction"}, "notes": ["Charges from +1 to −1 were calculated, in a supercell of 80 atoms whose images lie 10.8 Å apart. There, at one mean-value k-point, away from Γ, VASP relaxed twelve defect structures with PBEsol, and then, with r²SCAN, the best at each charge that the defect held. A relaxation stops, often at its first step in the second functional, once it is predicted to gain under 4 meV more in the first or 8 meV in the second, and that gain is counted. One that runs out of steps may have up to 50 meV left. The size correction (after Kumagai and Oba) uses a static permittivity of 17 to 32 by axis.", "VASP then ran DD-RSH-CAM on four of the defect's structures and on the perfect cell, with the atoms held. Those are the states that were stable in r²SCAN or might become so, and the hybrid hasn't tested any other charge. The valence-band top is the perfect cell's highest level, moved by r²SCAN's step from its k-point to the true top, and the gap of 5.1 eV is DD-RSH-CAM's by our DFT code. These values leave out spin–orbit coupling, which narrows the ground state's gap by 0.46 eV. DD-RSH-CAM's share of exact exchange falls from 100% at short range to 23% at long range, which is the inverse of the crystal's electronic permittivity, and is half way between at 0.4 Å.", "Only its likeliest places were calculated, so a lower one may have been missed. Only the nearest neighbours are listed, so longer bonds may be left out.", "In our tests on nine oxides of Zn, Cd or main-group metals, DD-RSH-CAM's gap was always wider than the measured one, by 0.7 eV on average. So this gap may be too wide, and levels may lie nearer one edge or both than is given.", "The remaining notes are on the crystal's structure and ground state.", "r²SCAN puts Cu's and Ag's filled d levels too high, so such a compound's gap is typically 0.8 to 1.5 eV too narrow, and can close.", "With spin–orbit coupling a gap in r²SCAN is usually too narrow, so it needn't be nearer the real one than the gap without."], "caution": "Some of these results are doubtful; see the notes after them.", "structure": {"cell": {"a": 5.673, "b": 6.636, "c": 6.885, "alpha": 105.64, "beta": 109.56, "gamma": 99.34}, "sites": [["Ag", "1a", 0, 0, 0], ["Bi", "1a", 0.18, 0.5857, 0.072], ["Bi", "1a", 0.4304, 0.1922, 0.7336], ["Bi", "1a", 0.7499, 0.4104, 0.327], ["P", "1a", 0.3911, 0.6506, 0.6555], ["P", "1a", 0.8098, 0.9665, 0.4295], ["O", "1a", 0.2112, 0.6411, 0.4251], ["O", "1a", 0.2132, 0.5123, 0.7303], ["O", "1a", 0.3527, 0.3189, 0.064], ["O", "1a", 0.5036, 0.8876, 0.8157], ["O", "1a", 0.5965, 0.0818, 0.4408], ["O", "1a", 0.6054, 0.5406, 0.6436], ["O", "1a", 0.6696, 0.7254, 0.2754], ["O", "1a", 0.8249, 0.3502, 0.0138], ["O", "1a", 0.9751, 0.0839, 0.3334], ["O", "1a", 0.9912, 0.9746, 0.6555]], "relaxed_in": "r²SCAN", "starting_structure": "a guess, made by putting other elements into another crystal's structure, and relaxing or resizing it with learned potentials"}, "values": {"host_band_gap_eV": 5.06, "stable_charges": [1, -1], "transition_levels": [{"charges": "+1/-1", "above_valence_band_eV": 3.95, "below_conduction_band_eV": 1.12}]}, "ground_state": {"method": "r²SCAN", "program": "our DFT code", "energy_above_hull_meV_per_atom": 5, "magnetic_order": "none"}, "notes_on_the_results": {"notes": ["As the Fermi level rises through the gap, the defect's charge goes from +1 to −1. (+1/−1) lies 3.95 eV above the valence-band top and 1.12 eV below the conduction-band bottom. It takes more than one electron at once (negative U), and there the charge 0 lies 0.10 eV higher.", "Counting from the valence-band top, the study from r²SCAN's energies, in HSE06's gap of 3.7 eV, has (+1/0) at 2.73 eV; (0/−1) at 2.79 eV. That puts (+1/0) 0.99 eV and (0/−1) 0.93 eV below HSE06's conduction-band bottom. That study's energy at a charge of 0 isn't plain r²SCAN's, whose self-interaction tends to spread a carrier. The trapped electron's energy is taken from its orbital, as calculated in the same structure without that carrier.", "At a charge of +1, it has 1 O at 0.98 Å. At a charge of −1, it has 1 Ag at 1.70 Å and 1 Bi at 2.00 Å.", "At a charge of −1, DD-RSH-CAM leaves a force of 1.0 eV/Å, net of any in the perfect cell, on an atom, so that state might gain up to some tenths of an eV by relaxing. With self-interaction taken out, the study in r²SCAN traps an electron 0.99 eV from the conduction-band bottom, at a charge of 0. Methods can differ by half an eV or more on such a carrier, even on one structure."], "on_the_method": {"known_error": "This sort of defect wasn't checked systematically, but donors' levels deeper than 0.1 eV were 0.4 eV from measured ones on average, and anion vacancies' 0.2 eV."}}, "run_times": {"this_property": ["Our DFT code, r²SCAN DFPT permittivity and Born charges with their ground state (16 atoms, 80 k-points, further k-points of its own for the field's response): 28 s on 16 vCPUs (AMD EPYC).", "Our DFT code, RPA@r²SCAN dielectric matrix at one q-point with its ground state (16 atoms, 4 k-points, 943 empty bands, 150 eV screening cutoff): 30 s on 16 vCPUs (AMD EPYC).", "Our DFT code, DD-RSH-CAM single point (16 atoms, 48 k-points): 2.3 min on 16 vCPUs (AMD EPYC).", "Our DFT code, DD-RSH-CAM's screened stand-in single point with band energies (16 atoms, 48 k-points, bands at 3 k-points): 3.4 min on 16 vCPUs (AMD EPYC).", "Our DFT code, r²SCAN single point (16 atoms, 48 k-points): 19 s on 4 vCPUs (AMD EPYC).", "Our DFT code, HSE06 single point with band energies (16 atoms, 48 k-points, bands at 3 k-points): 3.0 min on 16 vCPUs (AMD EPYC).", "Our DFT code, r²SCAN single point with band energies (16 atoms, 100 k-points, bands at 4 k-points): 12 s on 16 vCPUs (AMD EPYC).", "Our DFT code, r²SCAN DFPT Γ-point phonons, permittivity and Born charges with their ground state (16 atoms, 80 k-points, further k-points of its own for the field's response): 92 s on 16 vCPUs (AMD EPYC).", "pydefect, finite-size charge corrections, 19 runs: 2 to 4 s each on 4 vCPUs (AMD EPYC), summing to 53 s.", "Its runs, timed or not, include those on the perfect crystal, and the semilocal search for the defect's structures."]}}